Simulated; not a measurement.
{"formula": "Li8N2Te", "space_group": "I4_1md", "property": "infrared spectrum", "method": {"name": "r²SCAN, from the harmonic vibrations at Γ and the Born charges", "program": "dft", "known_error": "In our tests of r²SCAN on 200 measured infrared and Raman lines of 41 crystals, half of the frequencies were within 1.6% and nine in ten within 7%, soft ones worst, but no intensity was compared with a measurement."}, "notes": ["By symmetry, the optical modes are 10B1 + 5B2, seen in Raman spectra alone; 9A1 + 17E, seen in both Raman and infrared spectra; and 5A2, seen in neither.", "Only a few kinds of bond are examined in naming a mode's motion, so it may also stretch others.", "The lines are at their harmonic, transverse frequencies. Stability away from Γ wasn't calculated. Intensities are areas, averaged over directions and for a mole of the formula as it's written. A relative one has the largest as 100, and is null where symmetry forbids the line. Brackets give the direction of the field that is absorbed. Only the main shares of the kinetic energy are given.", "The values leave out spin–orbit coupling.", "The remaining notes are on the crystal's structure and ground state.", "The gap in r²SCAN is typically 20 to 30% too narrow, by our tests."], "structure": {"cell": {"a": 7.167, "c": 10.191}, "sites": [["Li", "4a", 0, 0, 0], ["Li", "4a", 0, 0, 0.4178], ["Li", "8b", 0, 0.1542, 0.1845], ["Li", "16c", 0.1861, 0.2456, 0.5476], ["N", "8b", 0, 0.269, 0.3759], ["Te", "4a", 0, 0, 0.7296]], "relaxed_in": "r²SCAN", "starting_structure": "a calculated one from the Materials Project"}, "values": {"infrared_active_lines": 26, "strongest_line_cm-1": 452, "its_intensity_km_per_mol": 2189, "total_intensity_km_per_mol": 6319, "highest_polar_longitudinal_frequency_cm-1": 638, "lines": [{"frequency_cm-1": 78, "symmetry": "E (⊥ c)", "relative_intensity": 2, "raman_active": true, "kinetic_energy": "Te 69%, Li 29%"}, {"frequency_cm-1": 102, "symmetry": "E (⊥ c)", "relative_intensity": 0, "raman_active": true, "kinetic_energy": "Li 76%, Te 22%"}, {"frequency_cm-1": 103, "symmetry": "B1", "relative_intensity": null, "raman_active": true, "kinetic_energy": "Te 99%"}, {"frequency_cm-1": 112, "symmetry": "E (⊥ c)", "relative_intensity": 11, "raman_active": true, "kinetic_energy": "Li 43%, Te 42%"}, {"frequency_cm-1": 132, "symmetry": "A1 (∥ c)", "relative_intensity": 7, "raman_active": true, "kinetic_energy": "Li 47%, Te 37%, N 15%"}, {"frequency_cm-1": 187, "symmetry": "E (⊥ c)", "relative_intensity": 3, "raman_active": true, "kinetic_energy": "Li 94%"}, {"frequency_cm-1": 190, "symmetry": "B2", "relative_intensity": null, "raman_active": true, "kinetic_energy": "Li 87%"}, {"frequency_cm-1": 223, "symmetry": "B1", "relative_intensity": null, "raman_active": true, "kinetic_energy": "Li 99%"}, {"frequency_cm-1": 228, "symmetry": "A2", "relative_intensity": null, "raman_active": false, "kinetic_energy": "Li 100%"}, {"frequency_cm-1": 230, "symmetry": "E (⊥ c)", "relative_intensity": 0, "raman_active": true, "kinetic_energy": "Li 78%, N 21%"}, {"frequency_cm-1": 260, "symmetry": "A2", "relative_intensity": null, "raman_active": false, "kinetic_energy": "Li 87%"}, {"frequency_cm-1": 260, "symmetry": "A1 (∥ c)", "relative_intensity": 6, "raman_active": true, "kinetic_energy": "Li 90%"}, {"frequency_cm-1": 263, "symmetry": "E (⊥ c)", "relative_intensity": 4, "raman_active": true, "kinetic_energy": "Li 96%"}, {"frequency_cm-1": 265, "symmetry": "B2", "relative_intensity": null, "raman_active": true, "kinetic_energy": "Li 70%, N 30%"}, {"frequency_cm-1": 279, "symmetry": "B1", "relative_intensity": null, "raman_active": true, "kinetic_energy": "Li 76%, N 24%"}, {"frequency_cm-1": 300, "symmetry": "A2", "relative_intensity": null, "raman_active": false, "kinetic_energy": "Li 94%", "motion": "stretches Li–N"}, {"frequency_cm-1": 305, "symmetry": "E (⊥ c)", "relative_intensity": 0, "raman_active": true, "kinetic_energy": "Li 64%, N 36%", "motion": "stretches Li–N"}, {"frequency_cm-1": 320, "symmetry": "A1 (∥ c)", "relative_intensity": 12, "raman_active": true, "kinetic_energy": "Li 86%"}, {"frequency_cm-1": 343, "symmetry": "A1 (∥ c)", "relative_intensity": 12, "raman_active": true, "kinetic_energy": "Li 88%", "motion": "stretches Li–N"}, {"frequency_cm-1": 344, "symmetry": "E (⊥ c)", "relative_intensity": 10, "raman_active": true, "kinetic_energy": "N 51%, Li 49%"}, {"frequency_cm-1": 359, "symmetry": "B1", "relative_intensity": null, "raman_active": true, "kinetic_energy": "Li 61%, N 39%", "motion": "stretches Li–N"}, {"frequency_cm-1": 359, "symmetry": "E (⊥ c)", "relative_intensity": 20, "raman_active": true, "kinetic_energy": "Li 83%, N 17%", "motion": "stretches Li–N"}, {"frequency_cm-1": 374, "symmetry": "A1 (∥ c)", "relative_intensity": 35, "raman_active": true, "kinetic_energy": "Li 50%, N 50%", "motion": "stretches Li–N"}, {"frequency_cm-1": 377, "symmetry": "E (⊥ c)", "relative_intensity": 0, "raman_active": true, "kinetic_energy": "Li 87%", "motion": "stretches Li–N"}, {"frequency_cm-1": 382, "symmetry": "B2", "relative_intensity": null, "raman_active": true, "kinetic_energy": "N 57%, Li 43%", "motion": "stretches Li–N"}, {"frequency_cm-1": 399, "symmetry": "E (⊥ c)", "relative_intensity": 4, "raman_active": true, "kinetic_energy": "Li 82%, N 18%"}, {"frequency_cm-1": 415, "symmetry": "A1 (∥ c)", "relative_intensity": 18, "raman_active": true, "kinetic_energy": "Li 81%, N 19%", "motion": "stretches Li–N"}, {"frequency_cm-1": 431, "symmetry": "A2", "relative_intensity": null, "raman_active": false, "kinetic_energy": "N 80%, Li 20%", "motion": "stretches Li–N"}, {"frequency_cm-1": 445, "symmetry": "B2", "relative_intensity": null, "raman_active": true, "kinetic_energy": "Li 100%", "motion": "stretches Li–N"}, {"frequency_cm-1": 448, "symmetry": "B1", "relative_intensity": null, "raman_active": true, "kinetic_energy": "Li 84%, N 15%", "motion": "stretches Li–N"}, {"frequency_cm-1": 448, "symmetry": "E (⊥ c)", "relative_intensity": 4, "raman_active": true, "kinetic_energy": "Li 89%"}, {"frequency_cm-1": 452, "symmetry": "E (⊥ c)", "relative_intensity": 100, "raman_active": true, "kinetic_energy": "Li 59%, N 41%", "motion": "stretches Li–N"}, {"frequency_cm-1": 459, "symmetry": "B1", "relative_intensity": null, "raman_active": true, "kinetic_energy": "Li 78%, N 22%"}, {"frequency_cm-1": 475, "symmetry": "B1", "relative_intensity": null, "raman_active": true, "kinetic_energy": "Li 86%"}, {"frequency_cm-1": 483, "symmetry": "E (⊥ c)", "relative_intensity": 17, "raman_active": true, "kinetic_energy": "Li 66%, N 34%"}, {"frequency_cm-1": 521, "symmetry": "B1", "relative_intensity": null, "raman_active": true, "kinetic_energy": "Li 82%, N 18%"}, {"frequency_cm-1": 522, "symmetry": "A1 (∥ c)", "relative_intensity": 7, "raman_active": true, "kinetic_energy": "N 66%, Li 34%", "motion": "stretches Li–N"}, {"frequency_cm-1": 543, "symmetry": "E (⊥ c)", "relative_intensity": 0, "raman_active": true, "kinetic_energy": "Li 95%", "motion": "stretches Li–N"}, {"frequency_cm-1": 556, "symmetry": "A2", "relative_intensity": null, "raman_active": false, "kinetic_energy": "Li 99%"}, {"frequency_cm-1": 566, "symmetry": "B1", "relative_intensity": null, "raman_active": true, "kinetic_energy": "N 65%, Li 35%"}, {"frequency_cm-1": 570, "symmetry": "B2", "relative_intensity": null, "raman_active": true, "kinetic_energy": "Li 100%"}, {"frequency_cm-1": 583, "symmetry": "A1 (∥ c)", "relative_intensity": 0, "raman_active": true, "kinetic_energy": "Li 98%"}, {"frequency_cm-1": 607, "symmetry": "E (⊥ c)", "relative_intensity": 11, "raman_active": true, "kinetic_energy": "Li 87%", "motion": "stretches Li–N"}, {"frequency_cm-1": 630, "symmetry": "E (⊥ c)", "relative_intensity": 2, "raman_active": true, "kinetic_energy": "Li 97%", "motion": "stretches Li–N"}, {"frequency_cm-1": 634, "symmetry": "A1 (∥ c)", "relative_intensity": 0, "raman_active": true, "kinetic_energy": "Li 100%", "motion": "stretches Li–N"}, {"frequency_cm-1": 648, "symmetry": "B1", "relative_intensity": null, "raman_active": true, "kinetic_energy": "Li 99%", "motion": "stretches Li–N"}]}, "ground_state": {"method": "r²SCAN", "program": "dft", "energy_above_hull_meV_per_atom": 0, "magnetic_order": "none"}, "notes_on_the_results": {"notes": ["The Born charges, as means over directions and each element's atoms, are 0.95 for Li, −2.70 for N and −2.23 for Te. A line's dipole needn't follow from the mean Born charges, since their principal values run from 0.76 to 1.35 for Li."]}, "run_times": {"this_property": ["r²SCAN DFPT Γ-point phonons, permittivity and Born charges with their ground state (22 atoms, 75 k-points, further k-points of its own for the field's response): 39 s on 16 vCPUs (AMD EPYC)."]}}